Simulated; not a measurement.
{"formula": "BaTe", "space_group": "P6_3/mmc", "property": "point defect", "of": {"defect": "Sb on Te's site"}, "method": {"name": "HSE06 supercell at one k-point, with the atoms held where r²SCAN+rVV10 left them after a search in PBEsol, and corrected for its size", "program": "VASP 6.6.1, with our DFT code for the band gap and the permittivities, and pydefect 0.10.1 for the correction"}, "notes": ["Charges from +3 to −1 were calculated, in a supercell of 48 atoms whose images lie 9.6 Å apart. There, at one mean-value k-point, away from Γ, VASP relaxed 14 defect structures with PBEsol, and then, with r²SCAN+rVV10, the best at each charge that the defect held. A relaxation stops, often at its first step in the second functional, once it is predicted to gain under 4 meV more in the first or 8 meV in the second, and that gain is counted. One that runs out of steps may have up to 50 meV left. The size correction (after Kumagai and Oba) uses a static permittivity of 9.3 to 13.2 by axis.", "Only the nearest neighbours are listed, so longer bonds may be left out.", "The remaining notes are on the crystal's structure and ground state.", "The gap in r²SCAN+rVV10 is typically 20 to 30% too narrow, by our tests."], "values": {"host_band_gap_eV": 2.01, "stable_charges": [1, 0, -1], "transition_levels": [{"charges": "+1/0", "above_valence_band_eV": 0.48, "below_conduction_band_eV": 1.53}, {"charges": "0/-1", "above_valence_band_eV": 0.83, "below_conduction_band_eV": 1.18}]}, "structure": {"cell": {"a": 4.803, "c": 8.586}, "sites": [["Ba", "2c", "1/3", "2/3", 0.25], ["Te", "2a", 0, 0, 0]], "relaxed_in": "r²SCAN+rVV10", "starting_structure": "a calculated one from the Alexandria database"}, "ground_state": {"method": "r²SCAN+rVV10", "program": "our DFT code", "energy_above_hull_meV_per_atom": 79, "magnetic_order": "none"}, "notes_on_the_results": {"notes": ["VASP then ran HSE06 on four of the defect's structures and on the perfect cell, with the atoms held. Those are the states that were stable in r²SCAN or might become so, and the hybrid hasn't tested any other charge. The valence-band top is the perfect cell's highest level, moved by r²SCAN's step from its k-point to the true top, and the gap of 2.0 eV is HSE06's by our DFT code. These values leave out spin–orbit coupling, which narrows the ground state's gap by 0.09 eV.", "As the Fermi level rises through the gap, the defect's charge goes from +1 to 0, then −1. (+1/0) lies 0.48 eV above the valence-band top and 1.53 eV below the conduction-band bottom. (0/−1) lies 0.83 eV above the valence-band top and 1.18 eV below the conduction-band bottom.", "Counting from the valence-band top, the study from r²SCAN+rVV10's energies, in the same gap, has (+1/0) at 0.33 eV; (0/−1) at 0.85 eV.", "At a charge of −1, it has 6 Ba at 3.44 Å, where Te had 6 Ba at 3.51 Å. At a charge of 0, with one unpaired electron and 62% of the atoms' spin on one Sb, it has 6 Ba at 3.51 Å and 2 Te at 4.18 Å, where Te had 6 Ba at 3.51 Å and 2 Te at 4.29 Å. At a charge of +1, it has 1 Te at 3.02 Å and 3 Ba at 3.41 Å, where Te had 6 Ba at 3.51 Å (of which 3 Ba are now 3.87 Å away), and lies 0.6 Å off the site, and one Te atom has moved 0.7 Å towards the defect's site.", "The remaining notes are on the crystal's structure and ground state.", "The crystal lies 79 meV per atom above another structure of this formula, a measured one (COD 9008602) in space group Fm-3m."], "on_the_method": {"known_error": "Only two deep acceptors' levels were checked, which were 0.06 and 0.13 eV deeper than measured."}}, "run_times": {"this_property": ["Our DFT code, r²SCAN single point, 2 runs (4 atoms): 4 s (75 k-points) and 5 s (320 k-points) on 4 vCPUs (AMD EPYC).", "Our DFT code, r²SCAN single point with band energies, 3 runs (4 atoms): from 5 s (75 k-points, bands at 19 k-points) to 7 s (144 k-points, bands at 4 k-points) on 4 vCPUs, summing to 19 s.", "Our DFT code, HSE06 single point with band energies (4 atoms, 75 k-points, bands at 1 k-point): 20 s on 16 vCPUs (Intel Xeon).", "Our DFT code, r²SCAN DFPT Γ-point phonons, permittivity and Born charges with their ground state (4 atoms, 144 k-points, 405-point k-mesh for the density and further k-points of its own for the field's response): 99 s on 4 vCPUs (Intel Xeon).", "pydefect, finite-size charge corrections, 17 runs: 2 to 4 s each on 4 vCPUs, summing to 46 s.", "Its runs, timed or not, include those on the perfect crystal, and the semilocal search for the defect's structures."]}}